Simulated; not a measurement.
{"formula": "CdAsP", "space_group": "I2_12_12_1", "property": "point defect", "of": {"defect": "P vacancy"}, "method": {"name": "r²SCAN supercell at one k-point, searched from several starting structures in PBEsol, corrected for its size, and set against HSE06's band edges", "program": "VASP 6.6.1, with our DFT code for the band edges and the permittivity, and pydefect 0.10.1 for the correction"}, "notes": ["Charges from +3 to −1 were calculated, in a supercell of 48 atoms whose images lie 11.2 Å apart. There, at one mean-value k-point, away from Γ, VASP relaxed 15 defect structures with PBEsol, and then, with r²SCAN, the best at each charge that the defect held. A relaxation stops, often at its first step in the second functional, once it is predicted to gain under 4 meV more in the first or 8 meV in the second, and that gain is counted. One that runs out of steps may have up to 50 meV left. The size correction (after Kumagai and Oba) uses a static permittivity of 13.0 to 17.0 by axis."], "caution": "Some of these results are doubtful; see the notes after them.", "values": {"host_band_gap_eV": 1.15, "stable_charges": [1, -1], "further_charges_may_be_stable": true, "transition_levels": [{"charges": "+1/-1", "above_valence_band_eV": 1.07, "below_conduction_band_eV": 0.08}], "formation_energy_with_fermi_level_at_valence_band_top_eV": {"+3": 1.48, "+2": 0.92, "+1": 0.54, "-1": 2.68}, "formation_energy_with_fermi_level_in_mid_gap_eV": 1.11, "growth_for_these_energies": {"favours_the_defect": "most", "chemical_potentials_from_elements_at_0_K_eV": {"P": -0.19}, "in_equilibrium_with": ["the phases into which the crystal would decompose, in its place", "solid CdAs₂ from the Materials Project", "solid CdP₂ from the Materials Project", "solid Cd₃As₂ from the Materials Project"]}, "opposite_growth": {"chemical_potentials_from_elements_at_0_K_eV": {"P": -0.08}, "in_equilibrium_with": ["the phases into which the crystal would decompose, in its place", "elemental As", "solid CdAs₂ from the Materials Project", "solid CdP₂ from the Materials Project"], "adds_to_formation_energy_eV": 0.11}}, "structure": {"cell": {"a": 4.594, "b": 7.627, "c": 8.175}, "sites": [["Cd", "4a", 0.1351, 0, 0.25], ["As", "4b", 0.25, 0.5579, 0], ["P", "4c", 0, 0.25, 0.6711]], "relaxed_in": "r²SCAN", "starting_structure": "a calculated one from the Materials Project"}, "ground_state": {"method": "r²SCAN", "program": "our DFT code", "energy_above_hull_meV_per_atom": 30, "magnetic_order": "none"}, "notes_on_the_results": {"notes": ["Aligned by the mean electrostatic potential, HSE06's valence-band top lies 0.20 eV below r²SCAN's, and its conduction-band bottom 0.12 eV above r²SCAN's, whose gap is 0.83 eV with the supercell's settings. Unless it is said below, a deep level stays put while those edges move, so its depth changes by that edge's shift.", "The level (+1/−1) takes more than one electron at once, but there the charge 0 lies 0.06 eV higher by a hydrogen-like estimate, so near that a negative U isn't shown.", "At a charge of +1, its 2 nearest As (at first 2.33 Å away) move about 0.55 Å inwards, and its 2 nearest Cd (at first 2.62 Å away) move about 0.5 Å outwards, and two As have formed a bond of 2.57 Å. At a charge of −1, one Cd atom nearby moves 1.3 Å towards the site, and then has 3 As at 2.68 to 2.87 Å and 1 P at 2.86 Å.", "These energies put the crystal 30 meV per atom above its competing phases of other formulas, which is within the functional's error, so it is taken as level with them, which narrows the chemical potentials' range or fixes them.", "At a charge of +3 and +2, where it isn't stable, the last carriers may be the band's own, which only so small a cell holds near the defect. The level (+1/−1) lies so near the conduction-band bottom that the charge −1 may not be stable. Only the nearest neighbours are listed, so longer bonds may be left out.", "The remaining notes are on the crystal's structure and ground state.", "At its size, the gap in r²SCAN is typically 20 to 40% too narrow, by our tests, and can be under half the real one."], "on_the_method": {"known_error": "This sort of defect wasn't checked systematically, but donors' levels deeper than 0.1 eV were 0.4 eV from measured ones on average, and anion vacancies' 0.6 eV; formation energies were 0.5 eV off for Schottky and Frenkel pairs, nearly all in halides, and a like calculation of neutral oxygen vacancies was 0.8 eV off."}}, "run_times": {"this_property": ["Our DFT code, r²SCAN single point (6 atoms, 75 k-points): 4 s on 4 vCPUs (AMD EPYC 9R45).", "Our DFT code, HSE06 single point with band energies (6 atoms, 144 k-points, bands at 2 k-points): 67 s on 16 vCPUs (Intel Xeon).", "Our DFT code, r²SCAN single point with band energies (6 atoms, 144 k-points, bands at 4 k-points): 5 s on 4 vCPUs (AMD EPYC).", "Our DFT code, r²SCAN DFPT Γ-point phonons, permittivity and Born charges with their ground state (6 atoms, 160 k-points, 640-point k-mesh for the density and further k-points of its own for the field's response): 50 s on 16 vCPUs (AMD EPYC).", "pydefect, finite-size charge corrections, 16 runs: 2 to 3 s each on 4 vCPUs, summing to 37 s.", "Its runs, timed or not, include those on the perfect crystal, and any on an element, but not those behind its hull of competing phases."]}}